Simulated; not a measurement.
{"formula": "YAg2BiSe4", "space_group": "P2/m", "property": "band gap", "method": {"name": "HSE06, without phonons or spin–orbit coupling, but for the values that name the coupling", "program": "dft", "known_error": "In our tests on 56 compounds of Tl, Pb or Bi, HSE06 without spin–orbit coupling missed the measured gap by 0.5 eV on average, and was usually too wide."}, "notes": ["The change that spin–orbit coupling makes to the gap is from HSE06 made self-consistent with it.", "In our tests on 16 gaps under 4 eV, HSE06 with the coupling was 0.2 eV narrower than measured on average, and it can be 1 eV narrower in an ionic crystal.", "Coordinates of k are in the reciprocal axes of the conventional cell."], "values": {"band_gap_eV": 0.91, "gap_type": "indirect", "valence_top_at": "zone-boundary point k = (0, 0.5, 0)", "conduction_bottom_at": "zone-boundary point k = (0, 0, 0.5)", "least_direct_gap_eV": 1.53, "least_direct_gap_at": "zone-boundary point k = (0, 0, 0.5)", "band_gap_with_spin_orbit_eV": 0.66, "least_direct_gap_with_spin_orbit_eV": 1.27}, "structure": {"cell": {"a": 6.96, "b": 4.157, "c": 7.239, "beta": 110.48}, "sites": [["Ag", "1a", 0, 0, 0], ["Ag", "1f", 0, 0.5, 0.5], ["Y", "1e", 0.5, 0.5, 0], ["Bi", "1g", 0.5, 0, 0.5], ["Se", "2m", 0.2512, 0, 0.7543], ["Se", "2n", 0.2436, 0.5, 0.2412]], "relaxed_in": "r²SCAN", "starting_structure": "a calculated one from the Alexandria database"}, "ground_state": {"method": "r²SCAN", "program": "dft", "energy_above_hull_meV_per_atom": 25, "band_gap_eV": 0.66, "band_gap_with_spin_orbit_eV": 0.45, "magnetic_order": "none"}, "run_times": {"this_property": ["HSE06 single point with band energies (8 atoms, 80 k-points, bands at 5 k-points): 35 s on 16 vCPUs (AMD EPYC).", "HSE06 single point (8 atoms, 80 k-points): 52 s on 16 vCPUs (AMD EPYC).", "HSE06 single point (8 atoms, 16 k-points): 11 s on 16 vCPUs (AMD EPYC).", "HSE06+SOC single point (8 atoms, 16 k-points): 60 s on 16 vCPUs (AMD EPYC).", "Together these used 42 vCPU-minutes."]}}